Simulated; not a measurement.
{"formula": "Ag2V3TeS6", "space_group": "Pm", "property": "magnetic ground state among collinear orders", "method": {"name": "r²SCAN", "program": "dft", "known_error": "On metals of V to Ni other than oxides and halides in our tests, it told rightly whether a magnet has a net moment or is an antiferromagnet in 82 of 96, made strong magnets' net moments 14% too large on average, and gave moments to 13 of 22 that have no magnetic order. Its competing phases and elements may have used any of our builds. Put on one zero, their energies agreed within 0.13 meV per atom in nine of ten, but about one magnetic run in fifty ended in another state."}, "notes": ["The moments are spins alone, and a site's is that within a sphere whose radius is about 0.4 of its atom's shortest bond.", "A label such as V2 counts that element's sites, in the structure's order.", "The values with spin–orbit coupling rest on a further run, with no atom moved and the spins started along c. All the others leave it out.", "The crystal's structure is within 0.1 Å of space group Amm2.", "Plain r²SCAN's moments in the antiferromagnetic metals that we tested were about right where the measured ones are large, but 1 to 2 μB too high where those are about 2 μB or less. Plain r²SCAN also gives moments, small or large, to many metals that have no magnetic order."], "caution": "Some of these results are doubtful; see the notes after them.", "structure": {"cell": {"a": 5.583, "b": 8.03, "c": 5.586, "beta": 119.97}, "sites": [["Ag", "1a", 0, 0, 0], ["Ag", "1a", 0.3302, 0, 0.6595], ["V", "1b", 0.0125, 0.5, 0.3503], ["V", "1b", 0.3318, 0.5, 0.0039], ["V", "1b", 0.677, 0.5, 0.6962], ["Te", "1a", 0.6735, 0, 0.351], ["S", "2c", 0.0071, 0.3175, 0.0165], ["S", "2c", 0.3413, 0.317, 0.6826], ["S", "2c", 0.6728, 0.3282, 0.3515]], "relaxed_in": "r²SCAN", "starting_structure": "a measured one from the Crystallography Open Database"}, "values": {"magnetic_order": "antiferromagnetic", "kind_of_order_is_decided_in_this_method": true, "net_moment_μB_per_formula_unit": 0.0, "site_moments_μB": {"V2": [0.83, -0.83], "V1": [0.85, -0.85], "V3": [0.56, -0.56], "S1": [0.06, -0.06]}, "with_spin_orbit": {"sizes_of_spin_moments_μB": {"V": {"from": 0.56, "to": 0.85}}}, "without_it_on_the_same_k_points": {"sizes_of_spin_moments_μB": {"V": {"from": 0.56, "to": 0.85}}}, "list_of_orders": [{"order": "spins opposed in 2/3 of the V–V pairs at 3.16 Å, 2/3 at 3.25 Å and none at 8.06 Å (0.4 μB on V)", "energy_meV_per_magnetic_atom": -4.1}, {"order": "spins opposed in half of the V–V pairs at 3.16 Å, all at 3.25 Å and none at 8.06 Å (0.5 μB on only 2/3 of the V)", "energy_meV_per_magnetic_atom": -3.7}, {"order": "spins opposed in none of the V–V pairs at 3.16 Å, none at 3.25 Å and all at 8.06 Å (0.2 μB on V)", "energy_meV_per_magnetic_atom": -1.0}, {"order": "no moments", "energy_meV_per_magnetic_atom": 0}]}, "ground_state": {"method": "r²SCAN", "program": "dft", "energy_above_hull_meV_per_atom": 0}, "notes_on_the_results": {"notes": ["By their coarse meshes of k-points, the list's energies can be several meV off.", "The crystal's relaxation began in space group P-62m with 12 atoms in the primitive cell, and didn't keep that symmetry.", "Spins are opposed in all of the V1–V2 pairs at 3.16 Å and in half of the V2–V3 pairs at 3.16 Å. The spins form (1 0 −1) layers 1.7 Å apart, three up and three down. In the usual hexagonal axes of the undistorted crystal, they are (100) layers. DFT often gives a metal weak moments that the real one lacks, so this one's may not be real.", "This is the lowest state found from eight collinear starts. The list's distances and energies, per V, are from rougher runs with fewer k-points, on the structure relaxed from parallel spins. The order that ends lowest has 1/3 at 3.16 Å, 2/3 at 3.25 Å and none at 8.06 Å opposed. With the two compared states relaxed and with the full k-points, this state lies 14.6 meV per V below the state without moments. The order that is lowest in the list ends 4.5 meV per V above this one. The list leaves out further states, from +2.2 up.", "This order ends lower than any in the list, after a relaxation that strains the crystal by up to 1.1% and shifts atoms by up to 0.10 Å.", "The ground state's bands, in r²SCAN, touch or overlap only slightly, and that functional can close a real gap."]}}